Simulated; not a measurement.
{"formula": "RuIrF6", "space_group": "P312", "property": "altermagnetism and spin splitting", "method": {"name": "r²SCAN", "program": "dft", "known_error": "Its classing of a given order agreed with a second analysis for all 137 antiferromagnets in our tests, so it is as sure as the calculated order and structure."}, "notes": ["In the calculated order, spins are opposed in all of the Ru–Ru pairs at 4.58 Å and in none at 4.88 Å. The real crystal's pattern can be another.", "The values leave out spin–orbit coupling.", "The remaining notes are on the crystal's structure and ground state.", "With spin–orbit coupling a gap in r²SCAN is usually too narrow, so it needn't be nearer the real one than the gap without.", "The magnetic orders were compared without spin–orbit coupling, which is strong on Ru, and can change which is lowest.", "r²SCAN can choose the wrong magnetic order, or give one to a crystal that really has none."], "caution": "The crystal's structure or ground state is in some doubt; see the notes after the results.", "values": {"is_altermagnet": false, "largest_spin_moment_within_a_sphere_μB": 0.62}, "structure": {"cell": {"a": 4.882, "c": 4.582}, "sites": [["Ru", "1a", 0, 0, 0], ["Ir", "1d", "1/3", "2/3", 0.5], ["F", "6l", 0.3395, 0.0098, 0.2532]], "relaxed_in": "r²SCAN", "starting_structure": "a calculated one from the Alexandria database"}, "ground_state": {"method": "r²SCAN", "program": "dft", "energy_above_hull_meV_per_atom": 34, "magnetic_order": "antiferromagnetic"}, "notes_on_the_results": {"notes": ["It isn't an altermagnet, since a translation takes one spin's atoms to the other's, which makes the two spins' bands the same at every k-point. None of the orders that were searched is one.", "The remaining notes are on the crystal's structure and ground state.", "Without a U, the gap in r²SCAN of a compound with moments on an open d shell can be several times too narrow."]}}